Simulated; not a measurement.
{"series": "Knocking Zr, kicked with one shared ligand, off bare monoclinic ZrO₂(-111), along the normal, after a modification (1 in the cell, or 0.8 per nm²)", "what_changes": "the modifier, and with it the site", "about": "These values are gathered from the members' own records, and the series may have further members that aren't given here. A pair of members is compared in the methods that have both. The methods disagree on it if two put it in opposite orders, each by more than any stated margin, and it's otherwise too close to tell if one is within that margin. Signs are counted likewise. A percentage is null where the mean size is within the margin. Agreement between methods doesn't show that they're right.", "quantities": [{"quantity": "the least kick that takes it off, in eV", "methods_and_checks": ["Molecular dynamics in r²SCAN in VASP, on few k-points, with each threshold found to within 3%. Where surfaces are compared, each has one site, chosen for its few bonds to the host, and beside a foreign atom if any is. It needn't be the easiest site. A group's atoms all get the same velocity, and the threshold for a recoil of just one of them could be quite different. A sample was searched again in other functionals. Three thresholds in r²SCAN were checked against electron-beam damage. A threshold's largest part is the energy to free an atom, which was checked by 24 elements' cohesive energies, without zero-point or spin–orbit terms. In r²SCAN those are a mean of 0.36 eV (6%) off, and the differences between elements 0.51 eV (25%), of which 94% have the right sign. The three thresholds meet the marks that were set beforehand, and those differences miss theirs, of 20%. Neither check has a surface of this sort, so it's unchecked."], "members": [{"member": "O replaced by 2 Cl: ZrCl from atom 97, with 7 bonds to Cl, O and Zr", "note": "ZrCl₂O leaves. Its own record lists doubts.", "r²SCAN": 22.9}, {"member": "O replaced by 2 F: ZrF from atom 98, with 7 bonds to F, O and Zr", "note": "ZrF₂O leaves. After a weaker kick it comes back while moving fast sideways, and might then bounce off. Its own record lists doubts.", "r²SCAN": 20.4}]}, {"quantity": "the frozen removal energy, in eV", "methods_and_checks": ["In VASP, on few k-points. The energy to take the kicked atoms far away with every atom frozen, theirs and the slab's, as single points on the r²SCAN structure. The slab and the free atoms are each neutral, and each the lowest that a few starting spins led to. The other methods start from r²SCAN's electronic states, and only rVV10 has long-range dispersion. Nothing relaxes, so it's more than a desorption energy. It can't be measured."], "members": [{"member": "O replaced by 2 Cl: ZrCl from atom 97, with 7 bonds to Cl, O and Zr", "note": "Its own record lists doubts.", "r²SCAN": 20.29, "r²SCAN+rVV10": 20.75, "PBEsol": 20.4, "RPBE": 18.03, "HSE06": 20.59}, {"member": "O replaced by 2 F: ZrF from atom 98, with 7 bonds to F, O and Zr", "note": "Its own record lists doubts.", "r²SCAN": 20.87, "r²SCAN+rVV10": 21.27, "PBEsol": 20.99, "RPBE": 18.62, "HSE06": 21.09}], "agreement": {"margin": 0.1, "all methods": {"on_each_member's_sign": {"agree": 2, "disagree": 0}, "on_each_pair's_order": {"agree": 1, "disagree": 0}}, "r²SCAN+rVV10 against r²SCAN": {"on_each_member's_sign": {"agree": 2, "disagree": 0}, "on_each_pair's_order": {"agree": 1, "disagree": 0}, "mean_difference": 0.43, "mean_absolute_difference_as_percent_of_the_mean_size": 2.1, "mean_absolute_difference_in_changes_between_members_as_percent_of_their_mean_size": 10.3}, "PBEsol against r²SCAN": {"on_each_member's_sign": {"agree": 2, "disagree": 0}, "on_each_pair's_order": {"agree": 1, "disagree": 0}, "mean_difference": 0.115, "mean_absolute_difference_as_percent_of_the_mean_size": 0.6, "mean_absolute_difference_in_changes_between_members_as_percent_of_their_mean_size": 1.7}, "RPBE against r²SCAN": {"on_each_member's_sign": {"agree": 2, "disagree": 0}, "on_each_pair's_order": {"agree": 1, "disagree": 0}, "mean_difference": -2.25, "mean_absolute_difference_as_percent_of_the_mean_size": 11.0, "mean_absolute_difference_in_changes_between_members_as_percent_of_their_mean_size": 1.7}, "HSE06 against r²SCAN": {"on_each_member's_sign": {"agree": 2, "disagree": 0}, "on_each_pair's_order": {"agree": 1, "disagree": 0}, "mean_difference": 0.26, "mean_absolute_difference_as_percent_of_the_mean_size": 1.3, "mean_absolute_difference_in_changes_between_members_as_percent_of_their_mean_size": 13.8}}}]}